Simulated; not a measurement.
{"formula": "Pd2Cu3Ag", "space_group": "P4/mmm", "property": "orbital make-up of the electronic states", "method": {"name": "r²SCAN, with Löwdin's projections of the states", "program": "our DFT code", "known_error": "In our tests on 61 crystals, our DFT code and VASP agreed within 0.05 eV on a centre and 1 point on a share nine times in ten, but another choice of orbitals often changes a share by 10 to 60% of itself, and typically moves a centre by 0.1 eV, or by 0.3 for an early metal's d and 0.7 for a metal's p."}, "notes": ["Our DFT code projects the states on free atoms' orbitals, made orthogonal by Löwdin's method, and our own script averages over energy, so counts and shares are approximate.", "A shell's centre is the mean energy of the middle 80% of its filled states, over all its element's atoms, and its marks are the means around their 10% and 90% points. Its count includes its share of the bonds, so a formally empty shell has one too.", "Energies are from the Fermi level, and states are counted down to −12 eV. A shell may have gaps between its marks, so its centre is a mean and needn't be a level. Weight in a distant band can pull a mark far out, and the centre too.", "Densities of states are of both spins, and are converged to about 5%, except beside narrow peaks and in dips. Those at the Fermi level are averaged over about 0.1 eV, so beside a steep edge they take in its tail."], "caution": "Some of these results are doubtful; see the notes after them.", "structure": {"cell": {"a": 3.021, "c": 8.922}, "sites": [["Pd", "2g", 0, 0, 0.164], ["Cu", "1c", 0.5, 0.5, 0], ["Cu", "2h", 0.5, 0.5, 0.3239], ["Ag", "1b", 0, 0, 0.5]], "relaxed_in": "r²SCAN", "starting_structure": "a calculated one from the Alexandria database"}, "values": {"filled_shells": {"Pd 4d": {"electrons_per_atom": 9.5, "centre_eV": -2.72, "lower_mark_eV": -4.7, "upper_mark_eV": -0.9}, "Cu 3d": {"electrons_per_atom": 9.8, "centre_eV": -2.24, "lower_mark_eV": -4.0, "upper_mark_eV": -1.1}, "Ag 4d": {"electrons_per_atom": 9.8, "centre_eV": -5.1, "lower_mark_eV": -6.1, "upper_mark_eV": -3.0}}, "states_at_the_fermi_level_per_eV_per_atom": 0.22, "mean_states_per_eV_per_atom_in_ranges_from_the_fermi_level": {"−1.5 to 0 eV": 1.5, "−0.3 to 0 eV": 0.24, "0 to 0.3 eV": 0.22, "0 to 1.5 eV": 0.27}, "shares_at_the_fermi_level_percent": {"Pd 4d": 26, "Cu 3d": 24, "Ag 4d": 2, "the rest": 48}, "states_at_the_fermi_level_per_eV_per_atom_of_its_element": {"Pd 4d": 0.17, "Cu 3d": 0.1, "Ag 4d": 0.03}}, "ground_state": {"method": "r²SCAN", "program": "our DFT code", "energy_above_hull_meV_per_atom": 34, "magnetic_order": "none"}, "notes_on_the_results": {"notes": ["Within 1.5 eV of the Fermi level the density of states, per eV and atom and averaged over about 0.1 eV, is highest (3.95) at −1.45 eV. It stays above half of that from −2.38 to −1.23 eV, which reaches beyond those 1.5 eV. Within 1.5 eV of the Fermi level it is lowest (0.22) at the Fermi level.", "The rest of the states lies in shells that aren't named, such as most elements' outer s, or in no orbital, as between the atoms. At the Fermi level it is so large that the named shells are a poor description. Most metals' empty p shells aren't projected on, so their neighbours' counts and shares take in part of that weight.", "The remaining notes are on the crystal's structure and ground state.", "The crystal's relaxation moved far from the starting structure."]}, "run_times": {"this_property": ["Our DFT code, r²SCAN single point with density of states (6 atoms, 576 k-points, 3,872-point k-mesh for the density of states): 41 s on 4 vCPUs (AMD EPYC)."]}}